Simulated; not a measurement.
{"formula": "Na2Cu4S3", "space_group": "C2/m", "property": "point defect", "of": {"defect": "Na vacancy", "site": ["Na", "4i", 0.3122, 0, 0.1573]}, "method": {"name": "HSE06 supercell at one k-point, with the atoms held where r²SCAN left them after a search in PBEsol, and corrected for its size", "program": "VASP 6.6.1, with our DFT code for the band gap and the permittivities, and pydefect 0.10.1 for the correction"}, "notes": ["A shallow level's depth isn't the hybrid's own, since the model takes its mass and permittivity from the study in r²SCAN.", "The remaining notes are on the crystal's structure and ground state.", "r²SCAN puts Cu's and Ag's filled d levels too high, so such a compound's gap is typically 0.6 to 1.1 eV too narrow, and can close."], "caution": "Some of these results are doubtful; see the notes after them.", "values": {"host_band_gap_eV": 0.78, "stable_charges": [0, -1], "transition_levels": [{"charges": "0/-1", "above_valence_band_eV": 0.03, "below_conduction_band_eV": 0.74, "kind": "shallow acceptor"}]}, "structure": {"cell": {"a": 15.959, "b": 3.798, "c": 10.198, "beta": 107.92}, "sites": [["Na", "4i", 0.1688, 0, 0.3423], ["Na", "4i", 0.3122, 0, 0.1573], ["Cu", "4i", 0.0896, 0, 0.0079], ["Cu", "4i", 0.0863, 0, 0.5869], ["Cu", "4i", 0.475, 0, 0.8676], ["Cu", "4i", 0.4843, 0, 0.6178], ["S", "4i", 0.0282, 0, 0.7722], ["S", "4i", 0.3355, 0, 0.8859], ["S", "4i", 0.3509, 0, 0.4554]], "relaxed_in": "r²SCAN", "starting_structure": "a measured one from the Crystallography Open Database"}, "ground_state": {"method": "r²SCAN", "program": "our DFT code", "energy_above_hull_meV_per_atom": 19, "magnetic_order": "none"}, "notes_on_the_results": {"notes": ["Charges from +1 to −1 were calculated, in a supercell of 54 atoms whose images lie 9.8 Å apart. There, at one mean-value k-point, away from Γ, VASP relaxed seven defect structures with PBEsol, and then, with r²SCAN, the best at each charge that the defect held. A relaxation stops, often at its first step in the second functional, once it is predicted to gain under 4 meV more in the first or 8 meV in the second, and that gain is counted. One that runs out of steps may have up to 50 meV left. The size correction (after Kumagai and Oba) uses a static permittivity of 10.3 to 16.0 by axis, from our DFT code's perturbation theory with r²SCAN. That functional gives this crystal a direct gap of only 0.13 eV, so the permittivity is a rough one, from a coarse k-mesh that avoids the points of high symmetry. Of two sites it is on the one that is lowest at a charge of −1, by 0.13 eV in PBEsol. Its other charges were started only there, and on another site its levels may differ.", "VASP then ran HSE06 on two of the defect's structures and on the perfect cell, with the atoms held. Those are the states that were stable in r²SCAN or might become so, and the hybrid hasn't tested any other charge. The valence-band top is the perfect cell's highest level, moved by r²SCAN's step from its k-point to the true top, and the gap of 0.8 eV is HSE06's by our DFT code.", "As the Fermi level rises through the gap, the defect's charge goes from 0 to −1. (0/−1) is shallow: no deeper state of its hole was found, and a hydrogen-like model with a calculated band mass of 0.43 free-electron masses binds it by roughly 0.032 eV. No positive state was found to be stable in the gap.", "Counting from the valence-band top, the study from r²SCAN's energies, in the same gap, has (0/−1) shallow, about 0.032 eV from the valence-band top by a hydrogen-like model.", "At a charge of −1, its 6 nearest S (at first 2.90 to 3.08 Å away) move about 0.05 Å outwards, its 7 nearest Cu (at first 3.23 to 3.48 Å away) move about 0.05 Å inwards, and its nearest Na (at first 3.38 Å away) moves about 0.2 Å inwards.", "In HSE06 some of the charge is in a band at a charge of 0, so that state is left out.", "These further numbers aren't settled. A state at a charge of 0 isn't counted, since some of the charge is in a band. If it is counted, then by HSE06's own states, at 0 and −1, (0/−1) lies 0.30 eV above the valence-band top. The energy of so spread a hole depends on the cell. At its one k-point, the perfect crystal's highest filled level lies 0.12 eV below the valence-band top, and the hole gains up to 0.15 eV by exchange with itself."], "on_the_method": {"known_error": "This sort of defect wasn't checked systematically, but donors' levels deeper than 0.1 eV were 0.3 eV from measured ones on average, and anion vacancies' 0.5 eV."}}, "run_times": {"this_property": ["Our DFT code, r²SCAN single point (18 atoms, 36 k-points): 15 s on 4 vCPUs (AMD EPYC).", "Our DFT code, HSE06 single point, 2 runs (18 atoms, 60 k-points): 3.0 to 3.8 min each on 16 vCPUs (AMD EPYC).", "Our DFT code, HSE06 single point with band energies (18 atoms, 60 k-points, bands at 5 k-points): 6.9 min on 16 vCPUs (AMD EPYC).", "Our DFT code, r²SCAN single point with band energies (18 atoms, 60 k-points, bands at 4 k-points): 18 s on 4 vCPUs (AMD EPYC).", "Our DFT code, r²SCAN DFPT permittivity and Born charges with their ground state (18 atoms, 36 k-points): 5.8 min on 16 vCPUs (AMD EPYC).", "Our DFT code, r²SCAN DFPT Γ-point phonons with their ground state (18 atoms, 36 k-points): 30 min on 16 vCPUs (AMD EPYC).", "pydefect, finite-size charge corrections, 7 runs: 2 to 3 s each on 4 vCPUs (AMD EPYC), summing to 16 s.", "Its runs, timed or not, include those on the perfect crystal, and the semilocal search for the defect's structures."]}}